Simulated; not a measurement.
{"title": "H₂ breaking the Si–Si chain bond of (*Si)(*SiH)₂SiH, on Si(110), with one H on each top Si atom", "sort": "cleavage of a chain bond", "process": "chemical etching, by neutral molecules or atoms in a vacuum, with no ions, light or solvent", "equation": "(*Si)(*SiH)₂SiH + H₂(g) → (*Si)(*SiH)SiH₂ + *SiH₂", "notation": "A star marks an atom that is bound to the rest of the solid, a dot a dangling bond, and (g) one molecule or atom in the gas.", "surface": "Si(110), with one H on each top Si atom.", "molecules": ["H₂, hydrogen"], "series": [{"series": "A molecule breaks one of a surface atom's bonds (the proton's relay: none; the surface: Si(110), with one H on each top Si atom; the site: 1; the bond: to *SiH (a chain bond); the atom's end groups: H; the atom's bonds to the solid: 3)", "what_changes": "the etchant", "here": "H₂"}, {"series": "A molecule breaks one of a surface atom's bonds (the etchant: H₂; the proton's relay: none; the surface: Si(110), with one H on each top Si atom; the site: 1; the atom's end groups: H; the atom's bonds to the solid: 3; the kind of bond: one to the solid)", "what_changes": "the bond", "here": "to *SiH (a chain bond)"}, {"series": "A molecule breaks one of a surface atom's bonds (the etchant: H₂; the proton's relay: none; the atom's end groups: H; the atom's bonds to the solid: 3; the kind of bond: one to the solid)", "what_changes": "the surface and its site, and where an atom has unlike bonds the one that breaks", "here": "Si(110), with one H on each top Si atom; site 1; (*Si)(*SiH)₂SiH; bond to *SiH (a chain bond)"}], "method": {"slab": "The slab was cut from the bulk crystal, with 5 atomic layers and an H-capped back. The lowest layer and its H are held. For this record DFT relaxed all but the 24 held atoms of the slab's 84 (Si₆₀H₂₄), in a periodic cell of 11.53 by 10.87 Å at 90° (1.25 nm²) that is 25 Å high. The cell's sides and the held atoms' places were set beforehand, with our DFT code, another plane-wave PAW code.", "dft": "Plane-wave PAW DFT in VASP 6.6.1, with a cutoff of 500 eV, a 2×2 mesh of k-points shifted from Γ by 0.5 and 0.5 of a step, Gaussian smearing of 0.01 eV and a dipole correction. Each gas is one molecule in a box, at the same cutoff. The PAW datasets are VASP's H_GW and Si, whose projectors are applied in real space on slabs. Structures were converged on r²SCAN+rVV10's own forces, to 0.03 eV/Å unless a doubt says otherwise, by our optimiser, in which a learned potential only chooses the next point. Each energy is then a single point from a fresh start, with its total moment held at a whole number. Where a closed shell on a slab had orbitals that polarise easily, or a narrow gap, a start with opposed moments was tried too, and a triplet if that won, if the gap was narrow or, in r²SCAN+rVV10, if one atom had filled and empty levels close together. A molecule with a small gap was tried at other total moments. Other methods began from r²SCAN+rVV10's moments, and on a slab kept an open shell's total. The lowest state is given, and that search can miss a lower one. The values in HSE06-D3(BJ), rev-vdW-DF2 and RPBE are such single points on r²SCAN+rVV10's structures, and not those methods' own minima or saddles. RPBE has no dispersion term, so can put a state that dispersion binds, as it does a large adsorbed molecule, far too high. Short launches in RPBE start each run, seed its spins, and print the charges of r²SCAN+rVV10's orbitals, which they then hold still. Their energies and forces, of which VASP can warn, aren't used. HSE06's exact exchange is on VASP's coarser grid (PRECFOCK = Fast), which by an estimate puts about 1% of such cases off by 0.02 to 0.05 eV, or over 10% of a small value.", "search": "Paths were searched with the potential PET-MAD (PET-MAD-S 1.6, learned from r²SCAN without spin), with D3(BJ) added. From 2 choices of reacting atoms it relaxed 98 poses with the bonds half made, tried to climb from 7 of them to saddles, and drove the bonds from 10 other starts, and found 17 paths, repeats included. 5 of the lowest paths were then tried in DFT. The record gives one that runs downhill from the gas if there is one, and otherwise the lowest, preferring those without side reactions. Each saddle has a negative curvature in DFT, and was followed down on both sides. A lower path, or another reaction altogether, may exist. Any barrier between the gas and the path's start wasn't searched for in DFT. Beside those counts, a second search from 24 new starts, with another learned potential, offered DFT two further paths. The lowest product was also sought by a second search, from new starts.", "clusters": "A value “on a cluster” is the slab's in HSE06-D3(BJ), plus the named method's less HSE06-D3(BJ)'s on H16Si6, which is cut from each structure around the reacting atoms, with H on its 10 cut bonds. A gas is its own cluster. Those runs are PySCF's, all-electron and scalar-relativistic (X2C), with density fitting and no counterpoise correction. The functionals are in x2c-TZVPPall with added diffuse functions, and the VV10 and rVV10 terms are evaluated on densities that were converged without them. CCSD(T) is on restricted Hartree–Fock orbitals in x2c-TZVPPall, with a frozen core, and without the empty natural orbitals that MP2 and HSE06 hardly fill. MP2 adds those orbitals and the step to x2c-QZVPPall with diffuse functions, without extrapolating. Whatever the cluster leaves out, such as most of a molecule's binding by dispersion, stays the hybrid's. As a test of the cut, the change from r²SCAN+rVV10 to HSE06-D3(BJ) in the barrier differs by 0.00 eV between cluster and slab, or 0% of that value. In six steps of deposition, ωB97M-V's values on a cluster lay a mean 0.07 eV (6%) from its values on the whole slab in our DFT code, mostly binding more, and 0.19 eV (25%) for one adsorption.", "zero_point_terms": "They are harmonic, from the vibrations of 12 atoms at and around the reacting bonds, with all the others held. DFT's are from central differences of 0.03 Å, which soften the turning of an X–H, so that a free H₂'s or HF's reads up to about 200i cm⁻¹. "}, "known_errors": ["Where 17 saddles from the same search were set against experiments, mostly for small molecules on silicon and metals, r²SCAN+rVV10's energy from the gas was off by 0.38 eV on average (70% of their mean size), and too low in 16. Against seven measured activation energies of eliminations from silanes, halodisilanes and germanes in the gas, r²SCAN+rVV10 with zero-point terms was off by 0.18 eV on average (8%), and missed our mark on the changes between like reactions (0.28 eV off, or about 100% of their mean size). On those molecules ωB97M-V (7%) and CCSD(T) (5%) met our marks. The highest step of one atom's removal didn't predict the measured activation energies of eight whole etches of Si and SiO₂, and missed our mark. Three of those, all by halogens or their atoms, had a stage for which no path to a stable product was found, and the other five were off by 0.8 eV on average (about 80%). These checks, and any counts of repeated searches, are from calculations in our DFT code, another code. The quickest 26 of 28 steps that were searched afresh in both codes had the same sort of outcome, though in one a search found only a part of the path. Their r²SCAN+rVV10 barriers and other energies differed by a mean 0.018 eV (under 2%), and by at most 0.05 eV but for two reaction energies (0.13 and 0.28 eV), whose searches probably found different products. The other 2 weren't compared.", "In a random 44 steps with a whole barrier, a harder search from another seed moved that by a mean 0.04 eV (3%), and lowered no highest saddle by over 0.05 eV, but in two it found only a barrier 0.3 or 0.5 eV (5 or 48%) higher. Of eight with a partial or stray path, it lowered one by 1.05 eV (75% of those barriers' mean). Of 11 with no barrier, it gave a saddle in one. ", "Energies are electronic ones, extrapolated to no smearing, with no zero-point, thermal or entropy terms and no spin–orbit coupling. They hold for this slab and coverage, and the slab's size wasn't varied for this case."], "reacting_bonds": {"mechanism_searched": "The reacting Si atom gains H, and the Si atom from which it parts gains H.", "site_and_mechanism": "directly", "bonds_to_form": ["Si49–H85", "Si56–H86"], "bonds_to_break": ["H85–H86", "Si49–Si56"]}, "outcome": "One saddle was found on the path.", "values": [{"quantity": "barrier", "definition": "The energy of the saddle less that of the path's start.", "eV": {"r²SCAN+rVV10": 2.88, "CCSD(T) on a cluster": 3.2, "HSE06-D3(BJ)": 2.92, "rev-vdW-DF2": 2.83, "RPBE": 3.02, "ωB97M-V on a cluster": 3.13}, "agreement": "The slab's 3 methods with dispersion span 0.09 eV, or 3% of r²SCAN+rVV10's value.", "zero_point_term_to_add_eV": {"r²SCAN+rVV10": 0.0}}, {"quantity": "saddle's energy from the gas", "definition": "The energy of the saddle less that of the reactants apart. It's negative where the saddle lies below the gas's level.", "eV": {"r²SCAN+rVV10": 2.85, "CCSD(T) on a cluster": 3.16, "HSE06-D3(BJ)": 2.87, "rev-vdW-DF2": 2.79, "RPBE": 3.04, "ωB97M-V on a cluster": 3.09}, "agreement": "The slab's 3 methods with dispersion agree on the sign, and span 0.08 eV, or 3% of r²SCAN+rVV10's value. RPBE, without dispersion, has the same sign as r²SCAN+rVV10.", "zero_point_term_to_add_eV": {"r²SCAN+rVV10": 0.04}}, {"quantity": "reverse barrier", "definition": "The energy of the saddle less that of the path's end.", "eV": {"r²SCAN+rVV10": 2.03, "CCSD(T) on a cluster": 2.41, "HSE06-D3(BJ)": 2.1, "rev-vdW-DF2": 1.93, "RPBE": 1.89, "ωB97M-V on a cluster": 2.43}, "agreement": "The slab's 3 methods with dispersion span 0.17 eV, or 8% of r²SCAN+rVV10's value.", "zero_point_term_to_add_eV": {"r²SCAN+rVV10": -0.12}}, {"quantity": "adsorption energy", "definition": "The energy of the path's start less that of the reactants apart. It's negative where the gas binds, before it reacts. Only places near the reacting sites were searched.", "eV": {"r²SCAN+rVV10": -0.03, "CCSD(T) on a cluster": -0.04, "HSE06-D3(BJ)": -0.05, "rev-vdW-DF2": -0.04, "RPBE": 0.01, "ωB97M-V on a cluster": -0.04}, "agreement": "The slab's 3 methods with dispersion agree on the sign, and span 0.02 eV.", "zero_point_term_to_add_eV": {"r²SCAN+rVV10": 0.03}}, {"quantity": "reaction energy", "definition": "The energy of the path's end less that of the reactants apart. It's negative where the step releases energy. The product is the minimum in which this path ends, and may not be the lowest.", "eV": {"r²SCAN+rVV10": 0.82, "CCSD(T) on a cluster": 0.75, "HSE06-D3(BJ)": 0.77, "rev-vdW-DF2": 0.86, "RPBE": 1.15, "ωB97M-V on a cluster": 0.65}, "agreement": "The slab's 3 methods with dispersion agree on the sign, and span 0.09 eV, or 11% of r²SCAN+rVV10's value. RPBE, without dispersion, has the same sign as r²SCAN+rVV10.", "zero_point_term_to_add_eV": {"r²SCAN+rVV10": 0.16}}], "rate_constants": {"about": "log₁₀ of rates in s⁻¹ over one saddle at one site, by harmonic transition-state theory. Each takes its method's energies, and r²SCAN+rVV10's quantum vibrations of the atoms that the zero-point terms cover, with those under 50 cm⁻¹ raised to that. The spread is that of the methods with dispersion. It isn't the whole error, since tunnelling, other paths, anharmonic motion and the other atoms' entropy are left out. None is given where a barrier is too low for the theory, or from a molecule that the method binds by under 3kT. They haven't been checked against measurements, and aren't rates of growth or etching.", "tables": [{"of": "From the gas over the saddle. It's for a free site and an ideal gas at 1 Torr, and holds while adsorbed molecules mostly desorb again. None is given where they would mostly fill the site.", "rates": [{"celsius": 25, "log10_per_second": {"r²SCAN+rVV10": -43.7, "CCSD(T) on a cluster": -49.0, "HSE06-D3(BJ)": -44.1, "rev-vdW-DF2": -42.7, "RPBE": -46.9, "ωB97M-V on a cluster": -47.8}, "spread_in_decades": 6.3}, {"celsius": 250, "log10_per_second": {"r²SCAN+rVV10": -23.1, "CCSD(T) on a cluster": -26.1, "HSE06-D3(BJ)": -23.3, "rev-vdW-DF2": -22.5, "RPBE": -24.9, "ωB97M-V on a cluster": -25.4}, "spread_in_decades": 3.6}, {"celsius": 600, "log10_per_second": {"r²SCAN+rVV10": -12.1, "CCSD(T) on a cluster": -13.9, "HSE06-D3(BJ)": -12.2, "rev-vdW-DF2": -11.7, "RPBE": -13.2, "ωB97M-V on a cluster": -13.5}, "spread_in_decades": 2.2}]}, {"of": "Backwards from the path's end over the saddle.", "rates": [{"celsius": 25, "log10_per_second": {"r²SCAN+rVV10": -19.4, "CCSD(T) on a cluster": -25.9, "HSE06-D3(BJ)": -20.6, "rev-vdW-DF2": -17.8, "RPBE": -17.1, "ωB97M-V on a cluster": -26.3}, "spread_in_decades": 8.5}, {"celsius": 250, "log10_per_second": {"r²SCAN+rVV10": -5.4, "CCSD(T) on a cluster": -9.1, "HSE06-D3(BJ)": -6.1, "rev-vdW-DF2": -4.5, "RPBE": -4.1, "ωB97M-V on a cluster": -9.4}, "spread_in_decades": 4.9}, {"celsius": 600, "log10_per_second": {"r²SCAN+rVV10": 2.0, "CCSD(T) on a cluster": -0.2, "HSE06-D3(BJ)": 1.6, "rev-vdW-DF2": 2.6, "RPBE": 2.8, "ωB97M-V on a cluster": -0.3}, "spread_in_decades": 2.9}]}]}, "notes": ["A separate search over sites and conformers found no product of this equation alone that lies more than 0.05 eV below this path's."], "states": {"about": "All of these are r²SCAN+rVV10's, unless a key names another method. An atom's number is its place in the cell, and a bonded neighbour is any atom within about 1.3 times the sum of the covalent radii, which at a saddle can be a mere contact. Energies count from the surface before the step, with any arriving gas far away. An imaginary wavenumber is from DFT's curvature along a direction that the optimiser's model gave, so its size is roughly a lower limit. Stiff vibrations are the harmonic ones above 1300 cm⁻¹, of the atoms around the reacting bonds alone. A slab's gap and edges are those of the whole thin slab at its k-points, surface states and underside included, so they aren't the material's own. Those points omit Γ, so they can overstate even the slab's gap, and serve only to compare states. Where a molecule has no bound empty level, its LUMO is a state of its box. The dipole is the whole cell's, and is positive where its positive end is on top. Bader's charges are left out where their basins were doubtful, and on a slab with covalent bonds between like atoms, where their signs can mislead. Hirshfeld's are on another scale, and are usually several times smaller. ", "in_order": [{"state": "the surface before the step", "is": "a minimum", "lengths_Å": {"Si49–Si56": 2.34}, "stiff_vibrations_per_cm": [2144, 2145, 2147, 2151], "bonded_neighbours_Å": {"Si49": "H73 1.49, Si56 2.34, Si58 2.34, Si46 2.35", "Si56": "H80 1.49, Si49 2.34, Si53 2.34, Si38 2.35"}, "hirshfeld_charges_e": {"Si49": 0.07, "Si56": 0.07}, "gap_eV": {"r²SCAN+rVV10": 2.07, "HSE06-D3(BJ)": 2.51}, "band_edges_from_the_vacuum_eV": {"r²SCAN+rVV10": {"highest_filled": -5.31, "lowest_empty": -3.23}, "HSE06-D3(BJ)": {"highest_filled": -5.54, "lowest_empty": -3.03}}, "dipole_e_Å": 0.0}, {"state": "the arriving gas", "is": "a molecule of H₂", "lengths_Å": {"H85–H86": 0.74}, "stiff_vibrations_per_cm": [4388], "bonded_neighbours_Å": {"H85": "H86 0.74", "H86": "H85 0.74"}, "hirshfeld_charges_e": {"H85": 0.0, "H86": 0.0}, "homo_lumo_gap_eV": {"r²SCAN+rVV10": 10.86, "HSE06-D3(BJ)": 11.46}}, {"state": "the path's start", "is": "a minimum", "energy_eV": -0.03, "lengths_Å": {"Si49–H85": 3.64, "Si56–H86": 3.69, "H85–H86": 0.74, "Si49–Si56": 2.34}, "stiff_vibrations_per_cm": [2146, 2147, 2149, 2154, 4368], "bonded_neighbours_Å": {"Si49": "H73 1.49, Si58 2.34, Si56 2.34, Si46 2.35", "Si56": "H80 1.49, Si53 2.34, Si49 2.34, Si38 2.35", "H85": "H86 0.74", "H86": "H85 0.74"}, "hirshfeld_charges_e": {"Si49": 0.07, "Si56": 0.07, "H85": 0.0, "H86": 0.0}, "gap_eV": {"r²SCAN+rVV10": 2.07, "HSE06-D3(BJ)": 2.51}, "dipole_e_Å": 0.01}, {"state": "the saddle", "is": "a saddle", "energy_eV": 2.85, "lengths_Å": {"Si49–H85": 1.78, "Si56–H86": 1.67, "H85–H86": 1.12, "Si49–Si56": 2.82}, "angles_deg": {"H86–H85–Si49": 169, "Si56–Si49–H85": 33, "H85–H86–Si56": 69, "Si49–Si56–H86": 75}, "imaginary_wavenumber_per_cm": 1330, "stiff_vibrations_per_cm": [1475, 1585, 2032, 2138, 2143, 2149], "bonded_neighbours_Å": {"Si49": "H73 1.49, H85 1.78, Si46 2.34, Si58 2.35, Si56 2.82", "Si56": "H80 1.51, H85 1.65, H86 1.67, Si38 2.34, Si53 2.38, Si49 2.82", "H85": "Si56 1.65, Si49 1.78", "H86": "Si56 1.67"}, "hirshfeld_charges_e": {"Si49": 0.07, "Si56": 0.14, "H85": -0.01, "H86": -0.04}, "gap_eV": {"r²SCAN+rVV10": 1.77, "HSE06-D3(BJ)": 2.18}, "dipole_e_Å": 0.0}, {"state": "the path's end", "is": "a minimum", "energy_eV": 0.82, "lengths_Å": {"Si49–H85": 1.48, "Si56–H86": 1.48, "H85–H86": 2.14, "Si49–Si56": 3.59}, "stiff_vibrations_per_cm": [2153, 2154, 2201, 2206, 2211, 2237], "bonded_neighbours_Å": {"Si49": "H85 1.48, H73 1.49, Si46 2.34, Si58 2.35", "Si56": "H86 1.48, H80 1.49, Si38 2.34, Si53 2.35", "H85": "Si49 1.48", "H86": "Si56 1.48"}, "hirshfeld_charges_e": {"Si49": 0.12, "Si56": 0.12, "H85": -0.07, "H86": -0.07}, "gap_eV": {"r²SCAN+rVV10": 2.07, "HSE06-D3(BJ)": 2.51}, "dipole_e_Å": -0.01}]}, "structures": {"about": "Positions in Å of the reacting groups and the atoms that hold them, with the vacuum along +z. The minima and saddles are r²SCAN+rVV10's. The slab is periodic in its plane, so two bonded atoms may be printed a cell apart.", "the path's start": "Si38 3.84 6.79 12.96; Si46 5.77 2.72 12.96; Si49 5.77 4.09 14.87; Si53 1.92 4.09 14.87; Si56 3.84 5.43 14.87; Si58 7.69 5.43 14.87; H73 5.76 3.21 16.08; H80 3.83 6.32 16.07; H85 5.50 5.01 18.38; H86 5.37 5.73 18.21", "the saddle": "Si38 3.84 6.83 12.96; Si46 5.76 2.71 12.93; Si49 5.82 4.03 14.87; Si53 1.97 4.04 14.86; Si56 3.60 5.76 15.04; Si58 7.74 5.37 14.87; H73 5.81 3.15 16.08; H80 2.80 6.54 16.06; H85 5.19 5.59 15.46; H86 4.89 6.65 15.65", "the path's end": "Si38 3.81 6.86 12.94; Si46 5.80 2.66 12.95; Si49 6.18 3.59 15.06; Si53 1.96 4.11 14.89; Si56 3.45 5.92 15.05; Si58 7.66 5.40 14.90; H73 7.00 2.58 15.77; H80 2.63 6.93 15.78; H85 4.95 3.70 15.87; H86 4.69 5.82 15.84"}, "run_times": ["search for the step's paths with the learned potential PET-MAD and D3(BJ) (86 atoms): 851 s on 16 vCPUs (AMD EPYC).", "starts for a second search with the learned potential PET-MAD and D3(BJ) (86 atoms): 110 s on 8 vCPUs (Intel Xeon).", "searches for saddles and their ends with a learned potential, and not DFT (86 atoms): 24 s on one shared H100.", "single points on a second search's paths with the learned potential PET-MAD and D3(BJ) (86 atoms): 30 s on 4 vCPUs (AMD EPYC).", "search for the lowest product with the learned potential PET-MAD and D3(BJ) (86 atoms): 257 s on 16 vCPUs (AMD EPYC).", "first guesses at the step's saddles with the learned potential PET-MAD and D3(BJ) (86 atoms): 217 s on 16 vCPUs (AMD EPYC).", "relaxations with a learned potential, and not DFT (86 atoms): 30 s on one shared H100.", "checks of the proposed structures with the learned potential PET-MAD and D3(BJ) (86 atoms): 38 s on 8 vCPUs (AMD EPYC).", "single points of a molecule or a capped cluster in HSE06-D3(BJ), ωB97M-V, r²SCAN+rVV10, in a triple-zeta basis, in PySCF, 5 runs (2 to 22 atoms): 5 to 183 s each on 8 vCPUs (AMD EPYC).", "CCSD(T) of a molecule or a capped cluster in a triple-zeta basis, with MP2 in a quadruple-zeta one, in PySCF, 5 runs (2 to 22 atoms): 5 to 424 s each on 8 vCPUs (AMD EPYC)."]}